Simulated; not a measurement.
{"formula": "TiFeRhGa", "space_group": "F-43m", "property": "plasma frequency and Fermi velocity", "method": {"name": "r²SCAN", "program": "The DFT code and BoltzTraP2 26.3.1", "known_error": "In our tests on 28 metals, its plasma frequencies missed the measured ones by 13% in the median and were mostly too high, most of all in the magnets Fe and FeSn, at 1.7 and 2.6 times the measured."}, "notes": ["BoltzTraP2 interpolated the bands from 4336 irreducible k-points. The sums over the Fermi surface are at 300 K, without spin–orbit coupling. The plasma frequency is Drude's, unscreened. All electrons are taken to have one mean free path λ, which isn't calculated. Correlations that make electrons heavier are left out.", "These are the figures of the magnetic order that is given, and can change much with that order.", "The remaining notes are on the crystal's structure and ground state.", "r²SCAN puts the magnetic metals Cr, Fe and Co too low in energy beside many of their compounds, so one that has been made can seem unstable, most of all where that element is among its competing phases.", "r²SCAN can give a metal moments that are too large, or that the real one lacks, and can choose the wrong order."], "caution": "Some of these results are doubtful; see the notes after them.", "structure": {"cell": {"a": 5.943}, "sites": [["Ti", "4a", 0, 0, 0], ["Fe", "4c", 0.25, 0.25, 0.25], ["Rh", "4d", 0.75, 0.75, 0.75], ["Ga", "4b", 0.5, 0.5, 0.5]], "relaxed_in": "r²SCAN", "starting_structure": "a calculated one from the Open Quantum Materials Database"}, "values": {"plasma_frequency_eV": 0.49, "rms_fermi_velocity_1e5_m_per_s": 1.95, "resistivity_times_mean_free_path_1e-16_ohm_m2": 485}, "ground_state": {"method": "r²SCAN", "program": "dft", "energy_above_hull_meV_per_atom": 24, "magnetic_order": "antiferromagnetic"}, "notes_on_the_results": {"notes": ["In this method it has few carriers, whose number rests on a slight overlap of the bands, so these figures are only rough."]}, "run_times": {"this_property": ["r²SCAN single point with band energies, 15 runs (8 atoms, 864 k-points, spin-polarised): from 24 s (bands at 320 k-points) to 49 s (bands at 722 k-points) on 16 vCPUs (AMD EPYC), summing to 9.5 min.", "BoltzTraP2, band interpolation and Boltzmann transport, 4 runs (8 atoms, 10 bands): from 4 s (98 irreducible k-points) to 14 s (1,513 irreducible k-points) on 4 vCPUs (Intel Xeon), summing to 27 s.", "BoltzTraP2, band interpolation and Boltzmann transport (8 atoms, 10 bands, 4,336 irreducible k-points): 92 s on 32 vCPUs (AMD EPYC).", "Together these used 3.4 vCPU-hours."]}}